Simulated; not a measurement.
{"formula": "LiCuV4O12", "space_group": "C2", "property": "magnetic ground state among collinear orders", "method": {"name": "r²SCAN", "program": "dft", "known_error": "On insulators without a U in our tests, it told rightly whether a magnet has a net moment or is an antiferromagnet in 124 of 135, missed measured ordered moments by 0.4 μB on average, and gave an order to 9 of 22 that really have none. Its competing phases and elements may have used any of our builds. Put on one zero, their energies agreed within 0.13 meV per atom in nine of ten, but about one magnetic run in fifty ended in another state."}, "notes": ["The moments are spins alone, and a site's is that within a sphere whose radius is about 0.4 of its atom's shortest bond.", "A label such as O1 counts that element's sites, in the structure's order."], "caution": "Some of these results are doubtful; see the notes after them.", "values": {"magnetic_order": "ferromagnetic", "kind_of_order_is_decided_in_this_method": false, "net_moment_μB_per_formula_unit": 2.0, "magnetisation_T": 0.1, "site_moments_μB": {"Cu": 1.04, "O1": 0.11, "O2": 0.12, "O4": 0.11}, "list_of_orders": [{"order": "parallel spins", "energy_meV_per_magnetic_atom": 0}, {"order": "spins opposed in all of the Cu–Cu pairs at 5.80 Å and none at 6.57 Å", "energy_meV_per_magnetic_atom": 0.8}, {"order": "spins opposed in none of the Cu–Cu pairs at 5.80 Å and half at 6.57 Å", "energy_meV_per_magnetic_atom": 3.2}, {"order": "spins opposed in half of the Cu–Cu pairs at 5.80 Å and half at 6.57 Å", "energy_meV_per_magnetic_atom": 3.5}]}, "structure": {"cell": {"a": 9.827, "b": 8.709, "c": 5.803, "beta": 110.37}, "sites": [["Li", "2a", 0, -0.0001, 0], ["Cu", "2b", 0, 0.1694, 0.5], ["V", "4c", 0.2016, 0.4981, 0.4893], ["V", "4c", 0.2107, 0.6807, 1.0049], ["O", "4c", 0.1072, 0.167, 0.8565], ["O", "4c", 0.1171, 0.0017, 0.428], ["O", "4c", 0.133, 0.5818, 0.1972], ["O", "4c", 0.1418, 0.3174, 0.4686], ["O", "4c", 0.1481, 0.605, 0.6998], ["O", "4c", 0.16, 0.8578, 0.9965]], "relaxed_in": "r²SCAN", "starting_structure": "a calculated one from the Materials Project"}, "ground_state": {"method": "r²SCAN", "program": "dft", "energy_above_hull_meV_per_atom": 47}, "notes_on_the_results": {"notes": ["By their coarse meshes of k-points, the list's energies can be several meV off.", "Learned potentials relaxed some other structures of this formula and put them higher, and DFT didn't calculate them, so one may still be lower.", "The magnetic order is undecided, since the lowest states are too close to rank with confidence. One of them has opposed spins and no net moment, and the values are for another.", "This is the lowest state found from eight collinear starts. The list's distances and energies, per Cu, are from rougher runs with fewer k-points, on the structure relaxed from parallel spins. With the full k-points, and relaxed only where that promised a gain, the best other state lies 0.8 meV per Cu higher. The gap depends on the order: in r²SCAN and on the same k-points, another state, with opposed spins and no net moment, has a gap that is 0.10 eV wider. The list leaves out further states, from +3.7 up.", "Without a U, the gap in r²SCAN of a compound with moments on an open d shell can be several times too narrow."]}}